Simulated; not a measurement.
{"subject": "A step of wet etching: the Ge–Si bond of GeH₂(SiH₃)–SiH₃, attacked in water by HO₂⁻, keeping its O–O bond, with 3 further water molecules", "context": "The cluster is a free molecule that stands for one site of SiGe, with no lattice to hold it. The etchant is met in the SC-1 clean. Clusters and etchants are crossed systematically, so this needn't be a workable etch, and one step's rate isn't a film's etch rate.", "cluster_smiles": "[SiH3][GeH2:1][SiH3:2]", "etchant_smiles": "[O-:3]O", "numbered_atoms": "1 is the centre, 2 leaves it, and 3 or an atom like it attacks. Protons on N, O, S and halogens are free to move, so the names are of the starting forms.", "total_charge": -1, "method": {"search": "A learned potential (OrbMol-v2), with a correction for the solvent that we fitted to DFT, searched at random for the complexes, intermediates and saddles, with protons passing directly or by way of the other molecules. It kept only paths on which the named etchant breaks the named bond, though a water may bind the centre too, and which leave the cluster's other bonds whole. So an attack by another of the molecules, on another bond or on a capping group may be faster. Most of that search ran on a quicker network that we taught to copy the potential, which then refined the lowest. All structures are closed shells, so no path by way of radicals, or of the solid's own electrons and holes, was searched.", "structures_and_vibrations": "B3LYP-D4 in PySCF, in a C-PCM continuum of water with SMD's radii (but at least 2 Å for metals), then converged the lowest candidates, followed each saddle downhill to both its ends by relaxations in short steps, and gave the vibrations, by differences of its forces. Its basis is def2-SVP on H to F, and def2-TZVP on heavier atoms without the main groups' f functions, with diffuse functions on N, chalcogens and halogens. Every structure, vibration and energy here is from DFT or beyond. ", "energies": "Final energies are single points by PySCF, in the def2-TZVPD basis with density fitting, in SMD's continuum of water at 25 °C, with SMD18's radii for Br and I and at least 2 Å for each metal. Elements past Kr have def2's scalar-relativistic core potentials, and there is no other relativity, no spin–orbit coupling and no counterpoise correction. The second continuum is C-PCM, with 1.2 times the van der Waals radii (1.32 Å for H, and at least 2.4 Å for metals) and no surface tensions. The values in a vacuum are on the same structures. There most ions with two or more negative charges don't bind their last electrons, which only the basis holds in. CCSD(T) is a composite estimate of its basis limit in a vacuum, with ωB97M-V's solvation energy added: Hartree–Fock in quadruple zeta, MP2's correlation extrapolated from triple and quadruple zeta (both by PySCF), and Psi4's DLPNO-CCSD(T) less its local MP2 in triple zeta, with its normal cut-offs, but for a tight one on pairs and looser ones on triples. The bases are jun-cc-pV(n+d)Z for H, B to F and Al to Cl, cc-pwCVnZ for the d block, and aug-cc-pwCVnZ less its highest diffuse shell for the heavier p block, with core potentials from Cu on. The d block's outer cores and the heavier p block's d shells are correlated, and other cores are frozen. On 14 small reactions of ours, the local approximation was 0.014 eV (0.6% of their mean size) from canonical CCSD(T) on average, and at most 0.04 eV (3%), and bound every complex a little too weakly.", "charges_and_bond_orders": "Charges, Wiberg's bond orders (both in intrinsic atomic orbitals) and frontier levels are ωB97M-V's in SMD. Atoms are numbered by their lines in that point's own structure, and angles are in degrees.", "free_energies": "A free energy adds to each method's energy the zero-point and thermal terms of a rigid rotor and harmonic oscillator, with Grimme's free-rotor entropy for soft modes, at 1 mol/L. Each state is the lowest arrangement that was found for it, with no symmetry number or entropy of conformers, so values are for one bond. Changes of conformer and of hydrogen bonds, the moves of protons away from an intermediate's centre or within the reactants' and products' complexes, and a metal's uptake of water are all taken to be fast.", "barriers_and_rates": "The barrier is the largest rise in free energy along the path, from the separate reactants, their complex, or any intermediate that is reached before that rise's top. B3LYP-D4, with estimated thermal terms, judges which minima off the path are so reached. But where such a minimum seemed deep enough to raise the barrier, and its way in lay within about 30 kJ/mol of that top, ωB97M-V at 25 °C settles it for all methods. Every method's barrier is along the path that is lowest by ωB97M-V, which needn't be its own lowest. Rates are Eyring's, with no tunnelling or recrossing. The continuum is that of pure water at 25 °C at every temperature, which is a rough stand-in for a hot or concentrated bath, and its own entropy is counted in the energy. Bringing molecules together costs a gas's entropy here, so a barrier from the separate reactants probably grows too fast with temperature, by roughly 15 kJ/mol in 100 K, and these rates give no reliable activation energy."}, "known_errors": "These calculations missed their check against measurements, in every method. On 31 measured rates of molecules in water, ωB97M-V's barriers are 13 kJ/mol (17%) off on average, which is over a hundredfold in rate. It orders 49 of 53 clearly different pairs of molecules' rates rightly, but its differences are about as far off as the measured ones are large. Against 19 etch rates of Si, Ge and their compounds, each taken as one site's barrier, it's 27 kJ/mol (30%) off, and orders only 16 of 21 clear pairs rightly, so it doesn't predict selectivities. Its 22 activation energies are 30 kJ/mol (51%) too low on average. No molecule tested an oxidation, fluoride's attack on Si, or any bond of Si or Ge but Si–O, and nothing tested HfO₂, ZrO₂, a low-k film or any III–V compound but AlN. For bonds of Ge, ωB97M-V rightly makes SiGe slower than Si in TMAH, but with a barrier 40 kJ/mol (46%) too high. That of Ge in H₂O₂ is 57 (83%) too high, which wrongly makes it slower than Si there, though it really etches far faster. In our own tests, three new searches in place of the one, with an earlier and less thorough way of following them up, moved 102 barriers by 4 kJ/mol (6%) on average, 13 of them by over 10, and by at most 26. Converging and vibrating the structures again in a triple-zeta basis on every atom moved 21 smaller cases' barriers by 1.2 kJ/mol (1.4%) on average, and by at most 4. The forces leave out the grid's response. Adding it, on a finer grid, moved 34 structures' free energies by 0.3 kJ/mol on average (0.4% of a typical barrier), and by at most 3.", "separate_reactants": {"about": "The zero of every level is the cluster alone at 1 mol/L, and the etchant together with its waters at 1 mol/L, each in the continuum. The etchant's waters are arranged as in a further search, for forms with fewer hydrogen bonds, whose softer vibrations lower the free energy. ", "cluster": {"centre": "Ge2", "centre's_charge": 0.05, "centre's_neighbours": [{"atoms": "Ge2–Si3", "group": "SiH₃, which leaves", "length_ang": 2.391, "bond_order": 1.0, "charge": 0.44}, {"atoms": "Ge2–Si1", "group": "SiH₃", "length_ang": 2.391, "bond_order": 1.0, "charge": 0.44, "angle_from_the_leaving_atom": 111}, {"atoms": "Ge2–H7", "group": "H", "length_ang": 1.545, "bond_order": 0.97, "charge": -0.07, "angle_from_the_leaving_atom": 109}, {"atoms": "Ge2–H8", "group": "H", "length_ang": 1.545, "bond_order": 0.97, "charge": -0.07, "angle_from_the_leaving_atom": 109}], "highest_filled_eV": -9.633, "lowest_empty_eV": 1.108}, "etchant_with_its_waters": {"molecules": "HO₂⁻ + 3 H₂O", "highest_filled_eV": -8.871, "imaginary_modes_counted_as_real_per_cm": ["54i"]}}, "mechanism": "direct: no adduct of the new group was found to lie on the path", "lowest_path_found": [{"point": "the reactants' complex", "molecules": "GeSi₂H₈ + HO₂⁻ + 3 H₂O", "free_energy_at_25_C_kJ_per_mol": {"ωB97M-V": 32.6, "PBE0-D3(BJ)": 32.8, "r²SCAN-D4": 32.7, "LC-ωPBE-D3(BJ)": 33.3, "ωB97M-V in C-PCM": 42.8}, "energy_without_thermal_terms_by_ωB97M-V_kJ_per_mol": -23.1, "centre": "Ge2", "centre's_charge": 0.05, "centre's_neighbours": [{"atoms": "Ge2–Si3", "group": "SiH₃, which leaves", "length_ang": 2.391, "bond_order": 1.0, "charge": 0.44}, {"atoms": "Ge2–Si1", "group": "SiH₃", "length_ang": 2.39, "bond_order": 1.0, "charge": 0.43, "angle_from_the_leaving_atom": 112}, {"atoms": "Ge2–H12", "group": "H", "length_ang": 1.546, "bond_order": 0.97, "charge": -0.07, "angle_from_the_leaving_atom": 109}, {"atoms": "Ge2–H13", "group": "H", "length_ang": 1.545, "bond_order": 0.96, "charge": -0.07, "angle_from_the_leaving_atom": 110}]}, {"point": "held point 1", "what": "No lower saddle was found for this part, in which Ge2–O4 forms and Ge2–Si3 breaks. In its place this is the structure relaxed with Ge2–Si3 held apart, from which DFT falls to the bonded side when it's let go.", "force_left_on_that_bond_eV_per_ang": 0.15, "free_energy_at_25_C_kJ_per_mol": {"ωB97M-V": 132.1, "PBE0-D3(BJ)": 138.3, "r²SCAN-D4": 136.1, "LC-ωPBE-D3(BJ)": 151.0, "ωB97M-V in C-PCM": 124.3}, "energy_without_thermal_terms_by_ωB97M-V_kJ_per_mol": 68.6, "centre": "Ge2", "centre's_charge": 0.61, "centre's_neighbours": [{"atoms": "Ge2–Si3", "group": "SiH₃, which leaves", "length_ang": 3.905, "bond_order": 0.06, "charge": -0.3}, {"atoms": "Ge2–Si1", "group": "SiH₃", "length_ang": 2.391, "bond_order": 0.97, "charge": 0.42, "angle_from_the_leaving_atom": 68}, {"atoms": "Ge2–O4", "group": "O(O)", "length_ang": 1.875, "bond_order": 0.66, "charge": -0.54, "hydrogen_bonds_accepted": 0, "angle_from_the_leaving_atom": 168}, {"atoms": "Ge2–H12", "group": "H", "length_ang": 1.533, "bond_order": 0.94, "charge": -0.09, "angle_from_the_leaving_atom": 79}, {"atoms": "Ge2–H13", "group": "H", "length_ang": 1.543, "bond_order": 0.94, "charge": -0.1, "angle_from_the_leaving_atom": 84}]}, {"point": "intermediate 1", "what": "an intermediate with the bond broken and a new group on the centre", "molecules": "GeSiH₆O₂ + SiH₃⁻ + 3 H₂O", "free_energy_at_25_C_kJ_per_mol": {"ωB97M-V": 126.1, "PBE0-D3(BJ)": 129.1, "r²SCAN-D4": 125.6, "LC-ωPBE-D3(BJ)": 144.4, "ωB97M-V in C-PCM": 121.3}, "energy_without_thermal_terms_by_ωB97M-V_kJ_per_mol": 64.4, "centre": "Ge2", "centre's_charge": 0.65, "centre's_neighbours": [{"atoms": "Ge2–Si3", "group": "SiH₃, which leaves", "length_ang": 4.646, "bond_order": 0, "charge": -0.23}, {"atoms": "Ge2–Si1", "group": "SiH₃", "length_ang": 2.394, "bond_order": 0.97, "charge": 0.41, "angle_from_the_leaving_atom": 57}, {"atoms": "Ge2–O4", "group": "O(O)", "length_ang": 1.868, "bond_order": 0.66, "charge": -0.5, "hydrogen_bonds_accepted": 1, "angle_from_the_leaving_atom": 53}, {"atoms": "Ge2–H12", "group": "H", "length_ang": 1.54, "bond_order": 0.95, "charge": -0.08, "angle_from_the_leaving_atom": 126}, {"atoms": "Ge2–H13", "group": "H", "length_ang": 1.54, "bond_order": 0.95, "charge": -0.09, "angle_from_the_leaving_atom": 120}]}, {"point": "saddle 1", "what": "Between the two ends of its descents, H17 moves from O5 to Si3.", "unstable_mode_per_cm": "969i", "that_mode_mostly_changes": ["O5–H17", "Si3–H17"], "free_energy_at_25_C_kJ_per_mol": {"ωB97M-V": 129.2, "PBE0-D3(BJ)": 128.9, "r²SCAN-D4": 118.0, "LC-ωPBE-D3(BJ)": 142.9, "ωB97M-V in C-PCM": 124.9}, "energy_without_thermal_terms_by_ωB97M-V_kJ_per_mol": 76.9, "centre": "Ge2", "centre's_charge": 0.65, "centre's_neighbours": [{"atoms": "Ge2–Si3", "group": "SiH₃, which leaves", "length_ang": 4.616, "bond_order": 0, "charge": -0.02}, {"atoms": "Ge2–Si1", "group": "SiH₃", "length_ang": 2.393, "bond_order": 0.97, "charge": 0.41, "angle_from_the_leaving_atom": 58}, {"atoms": "Ge2–O4", "group": "O(O)", "length_ang": 1.856, "bond_order": 0.68, "charge": -0.52, "hydrogen_bonds_accepted": 1, "angle_from_the_leaving_atom": 51}, {"atoms": "Ge2–H12", "group": "H", "length_ang": 1.541, "bond_order": 0.94, "charge": -0.09, "angle_from_the_leaving_atom": 121}, {"atoms": "Ge2–H13", "group": "H", "length_ang": 1.541, "bond_order": 0.94, "charge": -0.09, "angle_from_the_leaving_atom": 125}], "other_changing_bonds": [{"atoms": "Si3–H17", "length_ang": 1.852, "bond_order": 0.54}, {"atoms": "O5–H17", "length_ang": 1.23, "bond_order": 0.4}]}, {"point": "the products' complex", "molecules": "GeSiH₅O₂⁻ + SiH₄ + 3 H₂O", "free_energy_at_25_C_kJ_per_mol": {"ωB97M-V": 35.6, "PBE0-D3(BJ)": 53.9, "r²SCAN-D4": 38.2, "LC-ωPBE-D3(BJ)": 47.2, "ωB97M-V in C-PCM": 39.1}, "energy_without_thermal_terms_by_ωB97M-V_kJ_per_mol": -14.6, "centre": "Ge2", "centre's_charge": 0.64, "centre's_neighbours": [{"atoms": "Ge2–Si3", "group": "SiH₄, which leaves", "length_ang": 4.084, "bond_order": 0, "charge": 0.57}, {"atoms": "Ge2–Si1", "group": "SiH₃", "length_ang": 2.394, "bond_order": 0.97, "charge": 0.4}, {"atoms": "Ge2–O5", "group": "O(O)", "length_ang": 1.835, "bond_order": 0.72, "charge": -0.56, "hydrogen_bonds_accepted": 0}, {"atoms": "Ge2–H12", "group": "H", "length_ang": 1.543, "bond_order": 0.94, "charge": -0.09}, {"atoms": "Ge2–H13", "group": "H", "length_ang": 1.546, "bond_order": 0.93, "charge": -0.1}]}], "barrier": {"at_25_C_kJ_per_mol": {"ωB97M-V": 132.1, "PBE0-D3(BJ)": 138.3, "r²SCAN-D4": 136.1, "LC-ωPBE-D3(BJ)": 151.0, "ωB97M-V in C-PCM": 124.9}, "range_over_the_methods_kJ_per_mol": 26.1, "that_range_as_percent_of_ωB97M-V's_barrier": 20, "by_ωB97M-V_it_runs": "from the separate reactants to held point 1", "its_parts_by_ωB97M-V_kJ_per_mol": {"energy_in_a_vacuum": 23.0, "the_continuum": 45.7, "zero_point_energy": 6.5, "thermal_enthalpy": -1.8, "minus_T_times_entropy": 58.7}, "the_same_rise_by_the_structures'_B3LYP-D4_kJ_per_mol": 148.6}, "rates": [{"celsius": 25, "barrier_by_ωB97M-V_kJ_per_mol": 132.1, "log10_of_the_rate_per_second_with_1_mol_per_L_of_etchant": {"ωB97M-V": -10.3, "PBE0-D3(BJ)": -11.4, "r²SCAN-D4": -11.1, "LC-ωPBE-D3(BJ)": -13.7, "ωB97M-V in C-PCM": -9.1}, "log10_of_the_dilute_rate_constant_from_the_separate_reactants_by_ωB97M-V_L_per_mol_s": -10.3}, {"celsius": 80, "barrier_by_ωB97M-V_kJ_per_mol": 142.5, "log10_of_the_rate_per_second_with_1_mol_per_L_of_etchant": {"ωB97M-V": -8.2, "PBE0-D3(BJ)": -9.1, "r²SCAN-D4": -8.8, "LC-ωPBE-D3(BJ)": -11.0, "ωB97M-V in C-PCM": -7.2}}], "net_reaction": {"about": "That bond's reaction with the neutral reagent, between separate molecules in the continuum with no explicit water, each at 1 mol/L but for water, which is pure. Against eight measured equilibria, ωB97M-V's net reactions are 28 kJ/mol (109%) too favourable for the four in which HF replaces a borate's OH, and 6 (47%) off on average for the rest.", "smiles": "OO + [SiH3][GeH2][SiH3] >> O[O][GeH2][SiH3] + [SiH4]", "free_energy_at_25_C_kJ_per_mol": {"ωB97M-V": 2.1, "PBE0-D3(BJ)": 19.2, "r²SCAN-D4": 5.2, "LC-ωPBE-D3(BJ)": 13.7, "CCSD(T)": 7.7, "ωB97M-V in C-PCM": 2.1}, "energy_without_thermal_terms_by_ωB97M-V_kJ_per_mol": 8.7}, "other_saddles_or_held_points": {"about": "These are the structures' own B3LYP-D4 energies, with no thermal terms, above the reactants' complex. None is on the paths above.", "list": [{"between": ["the reactants' complex", "the products' complex"], "is_a_saddle": true, "energy_kJ_per_mol": 131.3, "changing_bonds_ang": ["Si–H 1.78", "O–H 1.33"]}]}, "starts_in_the_search": 9335, "doubts": ["Some of these results are doubtful; see the notes after them."], "series": ["Ge–SiH₃, with H or SiH₃ on the centre, in which what changes is the number of SiH₃ groups on the centre", "Ge(SiH₃)–SiH₃, with H or OH on the centre, in which what changes is the number of OH groups on the centre", "Ge(SiH₃)–SiH₃, with H or F on the centre, in which what changes is the number of F groups on the centre", "MH₂ with two M′H₃ groups, one of which leaves, in which what changes is the elements M and M′", "GeH₂(SiH₃)–SiH₃ with each etchant"], "structures_ang": {"the separate cluster": ["Si -1.481 -1.152 -0.720", "Ge -0.502 0.791 0.270", "Si 1.864 0.550 0.514", "H -1.223 -2.344 0.131", "H -2.951 -0.991 -0.875", "H -0.888 -1.396 -2.061", "H -0.806 2.025 -0.609", "H -1.141 1.042 1.655", "H 2.465 1.764 1.126", "H 2.170 -0.618 1.382", "H 2.494 0.328 -0.813"], "the reactants' complex": ["Si -1.265 -2.064 -1.047", "Ge -2.023 0.203 -1.032", "Si -2.753 0.888 1.139", "O 1.647 0.390 0.344", "O 1.309 1.809 0.456", "O 4.257 0.366 0.697", "O 0.997 -0.710 2.635", "O 1.764 -0.094 -2.248", "H -0.152 -2.258 -0.085", "H -0.806 -2.463 -2.403", "H -2.388 -2.954 -0.653", "H -3.207 0.341 -2.017", "H -0.914 1.155 -1.531", "H -1.668 0.705 2.137", "H -3.155 2.320 1.137", "H -3.921 0.070 1.560", "H 0.507 1.881 -0.089", "H 3.260 0.388 0.547", "H 4.641 0.620 -0.155", "H 1.214 -0.275 1.750", "H 0.037 -0.624 2.723", "H 0.918 0.214 -2.604", "H 1.702 0.092 -1.260"], "held point 1": ["Si -0.861 -2.115 -0.230", "Ge 0.844 -0.676 -1.089", "Si 1.443 -1.609 2.655", "O 0.180 -0.311 -2.805", "O 0.982 0.741 -3.412", "O -1.792 1.680 -0.334", "O -0.371 1.182 1.968", "O -0.438 2.802 -2.416", "H -1.677 -2.584 -1.386", "H -1.753 -1.405 0.714", "H -0.259 -3.305 0.418", "H 1.028 0.710 -0.460", "H 2.215 -1.346 -1.311", "H 2.379 -2.620 2.000", "H 0.589 -2.616 3.422", "H 2.366 -1.221 3.809", "H 0.504 1.559 -3.093", "H -2.542 2.220 -0.040", "H -1.281 1.482 0.490", "H 0.167 0.340 2.038", "H -0.947 1.163 2.748", "H -0.906 2.425 -1.626", "H 0.127 3.506 -2.062"], "intermediate 1": ["Si 1.899 -1.148 2.332", "Ge 1.899 1.121 1.567", "Si -1.263 -1.987 0.180", "O 0.617 1.326 0.223", "O -0.701 1.106 0.792", "O -2.251 2.376 -1.110", "O -1.164 1.099 -3.375", "O 0.943 -0.226 -2.038", "H 0.717 -1.416 3.183", "H 1.929 -2.071 1.174", "H 3.134 -1.335 3.140", "H 3.157 1.538 0.782", "H 1.521 2.166 2.632", "H -2.602 -2.407 -0.413", "H -1.089 -3.139 1.158", "H -0.377 -2.544 -0.937", "H -0.885 0.086 0.623", "H -3.175 2.125 -0.958", "H -1.747 1.929 -0.387", "H -1.582 1.554 -2.611", "H -0.419 0.601 -2.972", "H 0.866 0.329 -1.226", "H 0.572 -1.083 -1.760"], "saddle 1": ["Si 1.326 -0.267 2.886", "Ge 1.670 1.592 1.419", "Si -1.354 -1.758 0.453", "O 0.673 1.334 -0.125", "O -0.733 1.253 0.259", "O -1.908 1.781 -2.104", "O -0.632 -0.233 -3.587", "O 1.407 -0.770 -1.704", "H 1.530 -1.536 2.146", "H 2.324 -0.177 3.985", "H -0.037 -0.232 3.466", "H 1.197 2.945 1.987", "H 3.090 1.697 0.831", "H -1.614 -2.427 1.784", "H -0.280 -2.668 -0.113", "H -2.554 -2.221 -0.344", "H -0.969 0.052 0.376", "H -1.511 1.608 -1.204", "H -2.856 1.613 -1.993", "H -1.121 0.469 -3.101", "H 0.100 -0.471 -2.977", "H 1.156 -0.022 -1.106", "H 1.097 -1.560 -1.233"], "the products' complex": ["Si -2.357 1.706 -0.477", "Ge -1.482 -0.404 -1.195", "Si 2.284 1.073 -1.754", "O -0.161 -0.734 1.100", "O 0.106 -0.759 -0.347", "O -1.279 -3.084 1.548", "O 2.156 -1.640 1.996", "O 0.520 1.691 1.873", "H -2.727 1.668 0.959", "H -1.375 2.793 -0.710", "H -3.582 1.987 -1.274", "H -1.070 -0.443 -2.681", "H -2.435 -1.577 -0.869", "H 0.972 1.741 -1.915", "H 3.312 1.887 -2.459", "H 2.260 -0.276 -2.364", "H 2.655 0.995 -0.321", "H -0.867 -2.180 1.378", "H 2.151 -2.590 1.811", "H 1.268 -1.309 1.654", "H -2.031 -3.122 0.939", "H 0.258 0.769 1.563", "H 1.424 1.809 1.546"]}, "notes_on_the_results": {"doubts": ["The highest point of the climb is held point 1, and no saddle, so the barrier is only a rough one."]}, "run_times": ["search by a learned potential (OrbMol-v2) plus a model of solvation, 3 runs (11 to 23 atoms): 19 to 1,263 s each on 16 vCPUs (AMD EPYC, Intel Xeon).", "convergence of saddles, with the descents to their ends, by B3LYP-D4 in C-PCM water, in PySCF, 3 runs (23 atoms): 461 to 704 s each on 8 vCPUs (AMD EPYC, Intel Xeon).", "relaxation of the lowest candidates by B3LYP-D4 in C-PCM water, in PySCF, 3 runs (23 atoms): 290 to 398 s each on 8 vCPUs (AMD EPYC, Intel Xeon).", "vibrations by B3LYP-D4 in C-PCM water, in PySCF, 5 runs (23 atoms): 376 to 614 s each on 16 vCPUs (AMD EPYC).", "def2-TZVPD single points in PySCF, in four functionals in SMD water, and in ωB97M-V also in C-PCM and a vacuum, 11 runs (4 to 23 atoms): 22 to 850 s each on 4 vCPUs (AMD EPYC, Intel Xeon).", "relaxation of the lowest candidates by B3LYP-D4 in C-PCM water, in PySCF, 5 runs (4 to 12 atoms): 15 to 139 s each on 4 vCPUs (AMD EPYC).", "vibrations by B3LYP-D4 in C-PCM water, in PySCF, 5 runs (4 to 12 atoms): 13 to 170 s each on 4 vCPUs (AMD EPYC).", "search by a learned potential (OrbMol-v2) plus a model of solvation, 3 runs (4 to 10 atoms): 16 to 221 s each on 4 vCPUs (AMD EPYC)."]}